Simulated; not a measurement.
{"formula": "BaBiOsO6", "space_group": "P312", "property": "a calculation that gave no result", "of": {"calculation": "magnetocrystalline anisotropy", "settings": {"functional": "r2SCAN", "self-consistent": false}}, "method": {"name": "magnetocrystalline anisotropy, for the crystal as relaxed in r²SCAN", "program": "dft"}, "notes": ["The remaining notes are on the crystal's structure and ground state.", "Without a U, r²SCAN can turn an insulating oxide or halide with moments into a metal.", "The magnetic orders were compared without spin–orbit coupling, which is strong on Os, and can change which is lowest.", "r²SCAN can give a metal moments that are too large, or that the real one lacks, and can choose the wrong order."], "structure": {"cell": {"a": 5.61, "c": 5.55}, "sites": [["Ba", "1a", 0, 0, 0], ["Bi", "1d", "1/3", "2/3", 0.5], ["Os", "1f", "2/3", "1/3", 0.5], ["O", "6l", 0.3955, 0.0475, 0.695]], "relaxed_in": "r²SCAN", "starting_structure": "a calculated one from the Alexandria database"}, "ground_state": {"method": "r²SCAN", "program": "dft", "energy_above_hull_meV_per_atom": 50, "magnetic_order": "ferromagnetic"}, "notes_on_the_results": {"notes": ["The anisotropy is not settled, since the spins' response to spin–orbit coupling could not be solved."]}, "run_times": {"this_calculation": ["r²SCAN single point with force-theorem magnetic anisotropy, stopped by an error (9 atoms, 288 k-points, spin-polarised): 78 s on 16 vCPUs (Intel Xeon)."]}}